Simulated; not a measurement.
{"formula": "Rb2LiCrI6", "space_group": "C2/m", "property": "lattice thermal conductivity", "of": {"temperature_K": 300}, "method": {"name": "the phonons' Boltzmann equation with three-phonon, four-phonon and isotope scattering but none by spins, and wave-like tunnelling between branches, on forces from r²SCAN+U+rVV10", "program": "The DFT code, phono3py 4.13 and FourPhonon 1.3, with our own scripts for the force constants", "known_error": "In our tests near 300 K, some in PBEsol, crystals that were too anharmonic for this method or had imaginary modes came out at 0.3 to 4 times the measured value."}, "notes": ["The crystal is taken as perfectly ordered, and any mixing of its elements on one kind of site, as in a solid solution, would usually lower the conductivity, and greatly if their masses differ widely.", "The forces are those of the antiferromagnetic state that was calculated, at 0 K. Heat that the spins carry is left out, and so is their scattering of phonons. That scattering would lower the lattice's part, above all where the spins are disordered. In our test at 300 K, MnF₂, MnO and MnTe, and NiO and Fe₂O₃ with a U, came out at 0.7 to 1.4 times their measured conductivities, but Cr₂O₃ at 3.4 times.", "An element's sites are numbered in the order in which the structure lists them.", "Wavevectors q are in the reciprocal axes of the conventional cell.", "The values leave out spin–orbit coupling.", "The remaining notes are on the crystal's structure and ground state.", "In our tests on five chlorides and bromides, the gap in r²SCAN with a U was up to 1.5 eV too narrow.", "With spin–orbit coupling a gap in r²SCAN+U+rVV10 is usually too narrow, so it needn't be nearer the real one than the gap without.", "r²SCAN+U+rVV10 can choose the wrong magnetic order, or give one to a crystal that really has none."], "caution": "Some of these results are doubtful; see the notes after them.", "structure": {"cell": {"a": 13.514, "b": 7.971, "c": 7.006, "beta": 99.36}, "sites": [["Rb", "4i", 0.3338, 0, 0.2641], ["Li", "2a", 0, 0, 0], ["Cr", "2c", 0, 0, 0.5], ["I", "4i", 0.1672, 0, 0.7866], ["I", "8j", 0.0849, 0.2429, 0.2967]], "relaxed_in": "r²SCAN+U+rVV10 (U = 1 eV on Cr)", "starting_structure": "a calculated one, made by putting other elements into a structure from the Materials Project or the Crystallography Open Database and relaxing it with the learned potential PET-OMat"}, "values": {"conductivity_W_per_m_K": null}, "ground_state": {"method": "r²SCAN+U+rVV10", "program": "dft", "energy_above_hull_meV_per_atom": 7, "magnetic_order": "antiferromagnetic"}, "notes_on_the_results": {"notes": ["The conductivity isn't settled, since at 300 K the calculated widths of its phonons are on average 14.4% of their frequencies, and we trust this perturbation theory only up to 8%. The fitted force constants give no imaginary phonon.", "The solution itself came to 0.24 W/(m K), as a mean over directions. That and the figures below may be far off, and count as no values. In our tests, crystals that were too anharmonic mostly came out at 0.4 to 0.9 times their measured conductivities, but CuI at 4 times. The force constants were fitted to the forces in 70 randomly displaced supercells, with Born charges found by perturbation theory with PBEsol+U, on the crystal as relaxed in that, with a U of 2.8 eV on Cr.", "By direction, the solution came to 0.22 W/(m K) along a, 0.20 along b and 0.30 along c.", "The heat capacity is 1.08 MJ/(m³ K). In displacements as large as classical thermal motion's, the cubic forces are 24% of the harmonic ones. The strongest bonds set that figure, which says little of a loosely held atom. Over all the modes, most of which carry little heat, the phonons' widths are on average 14.4% of their frequencies. Four-phonon collisions make 25% of the scattering of those that carry the heat.", "Half of the heat is carried by phonons below 18 cm⁻¹, and nine tenths below 69, in a spectrum that reaches 289 and whose widest gap runs from 125 to 174. Half is carried by free paths of over 3.7 nm, in modes that hold 1.1% of the heat capacity. Half is carried by phonons that are faster than 1.3 km/s, and half by those that live longer than 2.7 ps. These medians follow whichever modes still carry the heat, so more scattering can raise them.", "By frequency, in steps of 20 cm⁻¹ from zero, the shares of the heat are 55, 28, 5, 4, 3 and 1%, with 5% above 120. By branch, counted from the lowest at each wavevector, the first 6 carry 31, 26, 10, 9, 6 and 2%, and the other 24 together 16%.", "These are the 8 modes with the largest shares of the heat on this mesh of 990 wavevectors, each with its number of equivalent wavevectors, its frequency, speed and lifetime, and their joint share: branch 1 at q = (1/5, 0, 0), ×2, 6 cm⁻¹, 1.9 km/s, 38 ps, 3.9%; branch 2 at q = (1/5, 0, −1/11), ×2, 8 cm⁻¹, 1.9 km/s, 31 ps, 3.1%; branch 1 at q = (1/5, 1/9, −1/11), ×4, 9 cm⁻¹, 1.9 km/s, 18 ps, 2.8%; branch 1 at q = (1/5, 1/9, 0), ×4, 7 cm⁻¹, 1.7 km/s, 19 ps, 2.7%; branch 2 at q = (0, 0, 1/11), ×2, 4 cm⁻¹, 1.3 km/s, 62 ps, 2.5%; branch 2 at q = (0, 1/9, 1/11), ×4, 11 cm⁻¹, 1.6 km/s, 13 ps, 1.5%; branch 3 at q = (1/5, 0, 0), ×2, 12 cm⁻¹, 2.4 km/s, 8.6 ps, 1.4%; branch 3 at q = (0, 0, 1/11), ×2, 12 cm⁻¹, 2.7 km/s, 7.8 ps, 1.4%. The modes nearest Γ also stand for the longer waves that the mesh misses, so their shares, and those of the lowest frequencies, depend on the mesh. The four-phonon rates are sampled at random, so the lifetime and share of a mode that is scattered mostly that way can be far off.", "It would be 27% higher without four-phonon scattering, the same with one isotope of each element, and 1% lower by relaxation times, which treat every collision as resisting the flow. Tunnelling between modes gives 36% of it, or 0.09 W/(m K), which is left out of the shares of the heat above. Our own correction for the longest sound waves, which phono3py's mesh samples poorly, gives 7% of the conductivity. In grains of 100 nm, whose walls scatter every phonon, it is 0.22 W/(m K), or 92% as much. That includes 0.09 W/(m K) of tunnelling, which was calculated again with the walls' scattering added to the modes' widths. Of the heat in those grains, tunnelling aside, half is carried below 20 cm⁻¹ and nine tenths below 75, and the lowest three branches carry 63%. With tunnelling, the conductivity within such a grain is 0.20 W/(m K) along a, 0.19 along b and 0.27 along c. Tunnelling isn't calculated again for the mean values without four-phonon scattering and with one isotope of each element, but is held at 0.09 W/(m K).", "By the fitted force constants, the lowest optical mode at Γ is 14 cm⁻¹, with 99% of its kinetic energy on I (65% on I2 and 34% on I1); and the lowest mode of the waves that double the cell, at q = (1/2, 1/2, 0), is 15 cm⁻¹, moving the atoms mostly along c, with 82% of its kinetic energy on I (56% on I2 and 26% on I1) and 12% on Rb. Under 40 cm⁻¹ the fit can be off by tens of cm⁻¹, and can hide a weak instability. A mode can be low because its atoms are heavy, so these shares needn't show which atom is held most loosely.", "At 300 K its phonons are strongly damped. Heat then also shifts their frequencies, which is left out, and can change the value by a third or more.", "A separate calculation of its harmonic spectrum, by frozen waves, found no imaginary mode at its own wavevectors.", "The remaining notes are on the crystal's structure and ground state.", "The crystal's relaxation began in space group P-3m1 with 10 atoms in the primitive cell, and didn't keep that symmetry.", "The ground state's band edges weren't searched for again with spin–orbit coupling, so its gap with that may be too wide."]}, "run_times": {"this_property": ["Drawing of randomly displaced supercells: 1 s on 4 vCPUs (Intel Xeon).", "r²SCAN+U+rVV10 single point, 74 runs (spin-polarised): from 16 s (60 atoms, 2 k-points) to 7.1 min (100 atoms, 2×2×2 k-mesh) on 16 vCPUs, summing to 1.8 h.", "PBEsol+U single point (20 atoms, 18 k-points, spin-polarised): 20 s on 4 vCPUs (Intel Xeon).", "PBEsol+U relaxation, 2 runs (20 atoms, spin-polarised): 14 s (24 k-points, 6 steps) and 36 s (60 k-points, 2 steps) on 16 vCPUs.", "PBEsol+U single point with band energies, 3 runs (20 atoms, 60 k-points, spin-polarised): from 28 s (bands at 11 k-points) to 65 s (bands at 60 k-points) on 16 vCPUs (Intel Xeon), summing to 2.2 min.", "PBEsol+U DFPT permittivity and Born charges with their ground state (20 atoms, 36 k-points, further k-points of its own for the field's response, spin-polarised): 3.0 min on 16 vCPUs (Intel Xeon).", "phono3py and FourPhonon, phonon Boltzmann transport with three-phonon scattering and randomly sampled four-phonon processes, after a fit of force constants to given forces (10 atoms, 990 three-phonon q-points): 3.7 min on 16 vCPUs (AMD EPYC).", "Together these used 31 vCPU-hours."]}}